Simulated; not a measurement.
{"formula": "YbAuSb", "space_group": "P6_3mc", "property": "Seebeck coefficient against doping and temperature", "of": {"carriers": "electrons"}, "method": {"name": "Boltzmann equation at a constant relaxation time, on r²SCAN's bands with spin–orbit coupling", "program": "The DFT code and BoltzTraP2 26.3.1", "known_error": "In our tests on six undoped semimetals at 300 K, it had the wrong sign in four, and missed the measured coefficients by 9 to 177 μV/K. In later tests with the DFT code on ScAs and WSi₂, whose bands overlap by over 1 eV, it had the right signs, and missed their small coefficients by up to 7 μV/K. Our only test on a doped crystal whose bands overlap by over 0.1 eV in r²SCAN was Cu₃SbSe₄, which is really a semiconductor, and there it missed measured coefficients by up to 340 μV/K."}, "notes": ["BoltzTraP2 interpolated the bands from 507 k-points that symmetry leaves distinct, and misses further points near the edges by about 2 meV.", "Each mass is that of one parabolic band with as many electrons and the same conductivity or Seebeck coefficient. Those are of the electrons alone, and count the undoped crystal's own among them.", "The values without an axis are for grains of all orientations side by side.", "While one sign of carrier conducts, the coefficient depends on how the relaxation time changes with energy, and not on its length. The second set of values has scattering in proportion to the density of states, which in doped crystals missed measurements by more, nearly always falling short, and sometimes had the wrong sign. Among undoped semimetals it had the measured sign in CoSi, NbP, NbAs, TaAs and ScAs, but on r²SCAN's bands not in Fe₂VAl.", "Doping only moves the Fermi level in the static crystal's bands, which is crude at 10²¹ per cm³. Phonon drag and polarons are left out, and whether the crystal can be so doped or so heated isn't calculated.", "The remaining notes are on the crystal's structure and ground state.", "A real form can lie above another if it is made at high pressure or temperature. DFT can also misrank two forms, as r²SCAN puts rutile above anatase, and hcp Co above bcc.", "r²SCAN binds trivalent Yb too weakly, by about 0.6 eV for each Yb atom beyond its usual error, and divalent YbCl₂ by 0.4, in our tests against measurement."], "caution": "Some of these results are doubtful; see the notes after them.", "values": {"net_doping_per_cm3": [1e+18, 1e+19, 1e+20, 1e+21], "seebeck_coefficient_microvolt_per_K": {"300 K": [-61, -61, -62, -55], "600 K": [-102, -102, -101, -88], "900 K": [-106, -106, -106, -96]}, "seebeck_coefficient_with_scattering_by_density_of_states_microvolt_per_K": {"300 K": [-37, -37, -36, -37], "600 K": [-71, -70, -70, -59], "900 K": [-72, -72, -71, -62]}, "seebeck_coefficient_by_axis_microvolt_per_K": {"a": {"300 K": [-67, -67, -66, -55], "600 K": [-103, -103, -102, -87], "900 K": [-103, -103, -102, -91]}, "c": {"300 K": [-35, -36, -39, -56], "600 K": [-94, -94, -94, -97], "900 K": [-122, -122, -122, -116]}}, "conductivity_over_relaxation_time_1e18_per_ohm_m_s": {"300 K": [34, 35, 37, 70], "600 K": [55, 55, 56, 78], "900 K": [86, 86, 87, 100]}, "conductivity_over_relaxation_time_by_axis_1e18_per_ohm_m_s": {"a": {"300 K": [43, 43, 47, 89], "600 K": [69, 69, 71, 99], "900 K": [110, 110, 110, 130]}, "c": {"300 K": [18, 18, 18, 30], "600 K": [26, 26, 27, 37], "900 K": [45, 45, 46, 54]}}, "undoped_seebeck_coefficient_microvolt_per_K": {"300 K": -61, "600 K": -102, "900 K": -106}, "undoped_seebeck_coefficient_with_scattering_by_density_of_states_microvolt_per_K": {"300 K": -37, "600 K": -71, "900 K": -72}, "undoped_seebeck_coefficient_by_axis_microvolt_per_K": {"a": {"300 K": -67, "600 K": -103, "900 K": -103}, "c": {"300 K": -35, "600 K": -94, "900 K": -122}}, "undoped_conductivity_over_relaxation_time_1e18_per_ohm_m_s": {"300 K": 34, "600 K": 55, "900 K": 86}, "undoped_conductivity_over_relaxation_time_by_axis_1e18_per_ohm_m_s": {"a": {"300 K": 43, "600 K": 69, "900 K": 110}, "c": {"300 K": 18, "600 K": 26, "900 K": 45}}, "undoped_carriers_of_each_sign_per_cm3": {"300 K": 3.7e+20, "600 K": 8.2e+20, "900 K": 1.6e+21}, "fermi_level_above_the_conduction_band_bottom_eV": {"300 K": [0.1, 0.1, 0.11, 0.19], "600 K": [0.14, 0.14, 0.14, 0.19], "900 K": [0.19, 0.19, 0.2, 0.23]}, "conductivity_mass_in_electron_masses": {"300 K": [0.48, 0.48, 0.48, 0.5], "600 K": [0.51, 0.51, 0.51, 0.53], "900 K": [0.58, 0.58, 0.58, 0.6]}, "seebeck_mass_in_electron_masses": {"300 K": [2.2, 2.2, 2.3, 2.6], "600 K": [2.4, 2.4, 2.4, 2.4], "900 K": [2.2, 2.2, 2.2, 2.1]}, "highest_power_factor_over_relaxation_time_1e10_W_per_m_K2_s": {"300 K": 21, "600 K": 61, "900 K": 97}, "doping_at_that_power_factor_per_cm3": {"300 K": 1e+21, "600 K": 1e+21, "900 K": 1e+17}, "seebeck_coefficient_at_that_power_factor_microvolt_per_K": {"300 K": -55, "600 K": -88, "900 K": -106}, "with_a_coefficient_of_at_least_100_microvolt_per_K": {"highest_power_factor_over_relaxation_time_1e10_W_per_m_K2_s": {"600 K": 57}, "doping_at_that_power_factor_per_cm3": {"600 K": 2e+20}, "seebeck_coefficient_at_that_power_factor_microvolt_per_K": {"600 K": -100}}, "overlap_of_these_bands_eV": 0.34}, "structure": {"cell": {"a": 4.67, "c": 7.652}, "sites": [["Yb", "2a", 0, 0, 0], ["Au", "2b", "1/3", "2/3", 0.1857], ["Sb", "2b", "1/3", "2/3", 0.7774]], "relaxed_in": "r²SCAN", "starting_structure": "a measured one from the Crystallography Open Database"}, "ground_state": {"method": "r²SCAN", "program": "dft", "energy_above_hull_meV_per_atom": 21, "magnetic_order": "none"}, "notes_on_the_results": {"notes": ["The undoped crystal's own electrons and holes change the coefficient by 10 μV/K or more up to 10²¹ per cm³ at 300 K, up to 10²¹ at 600 K and up to 10²¹ at 900 K, and the second set's often at heavier doping and lower temperature too. Those values hang on the overlap, and on giving electrons and holes the same relaxation time. r²SCAN can close a real gap.", "The bands have an overlap of 0.34 eV, against an overlap of 0.38 eV without spin–orbit coupling. A narrow gap or an overlap can change much with the method, and these results with it. r²SCAN puts empty f bands too low and filled ones too high, so these results would be unreliable if the narrow f bands of Yb lay near a band edge, which this calculation doesn't tell.", "Within 0.3 eV of their bottom, the conduction bands have minima at M (3 valleys), at a point near k = (0, 0, 0.29) (2 valleys, 0.16 eV higher) and at A (one valley, 0.18 eV higher). Here k is in the reciprocal axes of the conventional cell. Valleys with a barrier of under 15 meV between them count as one.", "If the real crystal has a gap, even HSE06 may leave it too narrow or closed, since the structure was relaxed without one, which can move the bonds that set it.", "The undoped values hang on the overlap, and the coefficient above all on the assumption that electrons and holes have the same relaxation time.", "The highest power factor is sought among the dopings of 10¹⁷ to 10²¹ per cm³ that give the coefficient the carriers' own sign, and leave the Fermi level within 0.5 eV of the overlap. At 300, 600 and 900 K it is still rising at one of those limits. At 300 and 600 K its coefficient is under 100 μV/K in size, so the carriers' own conduction of heat would leave a poor thermoelectric.", "The remaining notes are on the crystal's structure and ground state.", "The crystal lies 21 meV per atom above another structure of this formula, one from OQMD in space group F-43m.", "r²SCAN puts ytterbium's filled 4f states too high, which often closes a gap. In that functional the crystal's electrons nearly fill whole bands, so the real one may well be a semiconductor.", "Spin–orbit coupling takes the ground state's density of states at the Fermi level from 0.15 to 0.25 per eV per atom."]}, "run_times": {"this_property": ["r²SCAN+SOC single point with band energies, 4 runs (6 atoms, 486 k-points): from 20 s (bands at 30 k-points) to 52 s (bands at 249 k-points) on 16 vCPUs (AMD EPYC), summing to 2.4 min.", "BoltzTraP2, band interpolation and Boltzmann transport (6 atoms, 32 bands, 507 irreducible k-points): 60 s on 4 vCPUs (AMD EPYC).", "BoltzTraP2, band interpolation and search for valleys (6 atoms, 32 bands, 507 irreducible k-points): 34 s on 4 vCPUs (AMD EPYC).", "Together these used 44 vCPU-minutes."]}}